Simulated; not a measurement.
{"formula": "Sc4Pd2PtAu", "space_group": "R-3m", "property": "optical response and colour of a metal", "method": {"name": "r²SCAN", "program": "dft", "known_error": "In our tests on 21 metals, its reflectance near 633 nm missed the measured one by 4 percentage points in the median, but by 19 to 28 in copper, TiN and AuAl₂, and in an earlier test by 38 in VN."}, "notes": ["The spectrum is that of independent particles, without local fields or spin–orbit coupling. The free electrons' damping isn't calculated, but taken as 0.1 eV. The transitions between bands are smeared by 0.1 eV, and their lifetimes, which would smooth peaks and dips, are left out.", "A reflectance is a flat surface's at normal incidence, and the colour is that of its mirror reflection in daylight. They and ε are means over polarisations. The film is free-standing and has that mean ε, and the sunlight is AM1.5G. The sphere is far smaller than the wavelength, and a value for a range is a mean over photon energy. The dip is the lowest clear local minimum from 390 to 750 nm, and its place is only rough.", "The lowest plasmon is taken as the first energy at which ε₁ rises through zero with an ε₂ under 2, or under 5 if that zero is sharp. The strongest peak of energy loss can lie far higher. Over 8 eV ε₁ often grazes zero, so the plasmon can be many eV wide, and another zero could have counted. Its energy hasn't been tested against measurement."], "structure": {"cell": {"a": 4.684, "c": 22.99}, "sites": [["Sc", "6c", 0, 0, 0.1226], ["Sc", "6c", 0, 0, 0.3731], ["Pd", "6c", 0, 0, 0.2512], ["Pt", "3a", 0, 0, 0], ["Au", "3b", 0, 0, 0.5]], "relaxed_in": "r²SCAN", "starting_structure": "a calculated one from the Alexandria database"}, "values": {"unscreened_plasma_energy_of_free_electrons_eV": 5.19, "least_unscreened_plasma_energy_over_polarisations_eV": 5.13, "polarisation_of_plasmon_and_onset": "none, as they are those of the mean ε", "lowest_plasmon_eV": 11.72, "interband_onset_eV": null, "reflectance_percent": {"450 nm": 19, "550 nm": 39, "633 nm": 60, "650 nm": 62}, "permittivity_at_633_nm": {"ε1": -5.4, "ε2": 5.8}, "dip_in_reflectance": {"wavelength_nm": 450, "reflectance_percent": 19}, "interband_ε2": {"0.5 eV": 73, "0.75 eV": 21, "1 eV": 12, "1.25 eV": 7.2, "1.5 eV": 6.7, "2 eV": 5.3, "3 eV": 4.3, "5 eV": 13}, "plasmonic_quality_−ε1/ε2_at_633_nm": 0.92, "colour_CIELAB": {"L*": 71, "a*": 9, "b*": 30, "C*": 31}, "sunlight_absorbed_by_an_opaque_piece_percent": 37, "daylight_through_a_10_nm_film_percent": 59, "width_of_hyperbolic_range_eV": 0.0, "absorption_of_a_small_sphere_in_water_um2_per_um3": {"400 to 700 nm": 31, "700 to 1350 nm": 6.6}, "mean_interband_ε2_from_800_to_2500_nm": 18}, "ground_state": {"method": "r²SCAN", "program": "dft", "energy_above_hull_meV_per_atom": 3, "magnetic_order": "none"}, "notes_on_the_results": {"notes": ["The free electrons' plasma energy is 5.19 eV (5.2 across c and 5.1 along c). The mean ε₁ first rises through zero at 2.53 eV, but with an ε₂ of 4.5 that is too damped to count as a plasmon. With such a loss a zero counts only if its width is under a fifth of its energy, and this one's width is 1.29 eV. The lowest zero that is sharp, or has little loss, is the plasmon at 11.72 eV.", "Up to 8 eV, the mean ε₂ of the transitions between bands has a local peak of 15 at 4.7 eV. It is already over 1 at 0.3 eV, the lowest energy that is looked at, so no onset is given. A clear window, in which it stays under 1 just above the plasmon, is looked for only where the plasmon lies under 5 eV.", "Between 0.5 and 5 eV, a small sphere of it in water absorbs with its most prominent peak at 2.18 eV, where its cross-section for each volume is 47 μm² per μm³ and ε is −2.5 + 4.8i. The sphere's plasmon needs ε₁ near −3.5 and a small ε₂."]}, "run_times": {"this_property": ["r²SCAN single point with independent-particle optics (8 atoms, 500 k-points, 138 bands, k·p interpolation between the k-points): 96 s on 4 vCPUs (AMD EPYC)."]}}